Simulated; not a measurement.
{"formula": "Cs2RbGe2Br7", "space_group": "C2/m", "property": "point defect", "of": {"defect": "interstitial H"}, "method": {"name": "r²SCAN+rVV10 supercell at one k-point, searched from several starting structures in PBEsol, corrected for its size, and set against HSE06's band edges", "program": "VASP 6.6.1, with our DFT code for the band edges and the permittivity, and pydefect 0.10.1 for the correction", "known_error": "Hydrogen's levels were 0.07 eV from measured ones on average in eight semiconductors, and localised holes were up to 0.8 eV too deep; formation energies were 0.5 eV off for Schottky and Frenkel pairs, nearly all in halides, and a like calculation of neutral oxygen vacancies was 0.8 eV off."}, "notes": ["Charges from +1 to −1 were calculated, in a supercell of 48 atoms whose images lie 11.0 Å apart. There, at one mean-value k-point, away from Γ, VASP relaxed twelve defect structures with PBEsol, and then, with r²SCAN+rVV10, the best at each charge that the defect held. A relaxation stops, often at its first step in the second functional, once it is predicted to gain under 4 meV more in the first or 8 meV in the second, and that gain is counted. One that runs out of steps may have up to 50 meV left. The size correction (after Kumagai and Oba) uses a static permittivity of 19 to 29 by axis.", "H₂ is taken as no richer than at 1000 K and 1 bar, and all else is at 0 K. Steam and hydrogen's other gaseous compounds are counted only as solids at 0 K, so in a crystal that hydrogen reduces easily the true formation energy is higher.", "The remaining notes are on the crystal's structure and ground state.", "The gap of a halide in r²SCAN+rVV10 is typically 25 to 35% too narrow, by our tests."], "caution": "Some of these results are doubtful; see the notes after them.", "structure": {"cell": {"a": 7.816, "b": 7.761, "c": 14.751, "beta": 104.49}, "sites": [["Cs", "4i", 0.179, 0, 0.3608], ["Rb", "2a", 0, 0, 0], ["Ge", "4i", 0.388, 0, 0.8049], ["Br", "2b", 0, 0.5, 0], ["Br", "4i", 0.3012, 0, 0.611], ["Br", "8j", 0.1673, 0.2425, 0.8144]], "relaxed_in": "r²SCAN+rVV10", "starting_structure": "a calculated one from the Alexandria database"}, "values": {"host_band_gap_eV": 1.77, "stable_charges": [1, 0, -1], "transition_levels": [{"charges": "+1/0", "above_valence_band_eV": 0.41, "below_conduction_band_eV": 1.36}, {"charges": "0/-1", "above_valence_band_eV": 0.47, "below_conduction_band_eV": 1.3, "kind": "hole localised at the defect"}], "formation_energy_with_fermi_level_at_valence_band_top_eV": {"+1": 1.27, "0": 1.68, "-1": 2.15}, "formation_energy_with_fermi_level_in_mid_gap_eV": 1.27, "growth_for_these_energies": {"favours_the_defect": "most", "chemical_potentials_from_elements_at_0_K_eV": {"H": -0.71}, "in_equilibrium_with": ["H₂ gas at 1000 K and 1 bar"]}, "unpaired_electrons": {"+1": 0, "0": 1, "-1": 0}}, "ground_state": {"method": "r²SCAN+rVV10", "program": "our DFT code", "energy_above_hull_meV_per_atom": 22, "magnetic_order": "none"}, "notes_on_the_results": {"notes": ["Aligned by the mean electrostatic potential, HSE06's valence-band top lies 0.18 eV below r²SCAN+rVV10's, and its conduction-band bottom 0.19 eV above r²SCAN+rVV10's, whose gap is 1.40 eV with the supercell's settings. Unless it is said below, a deep level stays put while those edges move, so its depth changes by that edge's shift.", "At the level (0/−1) the hole is localised on and around one Ge (one with 3 Br and 1 H neighbours). Its energy is taken from the orbital that it empties, in the distorted cell with that orbital filled, since r²SCAN would spread it out, and moves with the valence-band top from r²SCAN to HSE06. In our tests holes that spread this far over their neighbours came out 0.2 to 0.3 eV too deep in a cell of the usual size.", "At a charge of +1, it has 2 Br at 1.72 Å, and 2 Br atoms have moved 0.8 Å towards it. At a charge of −1, it has 1 Ge at 1.64 Å, and one Br atom has moved 1.1 Å away from it. At a charge of 0 the defect has the localised hole. 41% of its orbital is on one Ge, with 44% in all on three Br nearby. The Ge's bond to H, of 1.64 Å, shortens by 0.06 Å, and its 3 bonds to Br, of 2.54 to 2.79 Å, shorten by between 0.15 and 0.23 Å. The Ge moves 0.33 Å relative to those neighbours.", "The following capture's numbers are only for information, and aren't settled, since the carrier is loosely trapped, and in GaN such a one's emission came out 0.8 eV too low. At a charge of 0 the defect can capture an electron from the conduction-band bottom, which frees 1.30 eV. The atoms then move, by 7.7 amu^½ Å in mass-weighted distance, and give 0.93 eV to phonons, so the emission peaks at 0.36 eV. Of that relaxation, 0.21 eV is the correction for the cell's size, mostly for the ions' polarisation beyond it. The motion and its forces are only those within the cell. By the forces that set off that motion, the phonons' mean energy is 46 meV, and so the Huang–Rhys factor is 21. That makes the band 0.49 eV wide at half its height in the cold, and 0.58 eV at 300 K. The two states' parabolas cross 0.04 eV up, which is the classical barrier to capture without light. Any error in HSE06's gap passes into these energies.", "The charge 0 is stable by only 0.03 eV, which is within this method's error, so it may not be stable at all. Only its likeliest places were calculated, so a lower one may have been missed. Only the nearest neighbours are listed, so longer bonds may be left out."]}, "run_times": {"this_property": ["Our DFT code, r²SCAN single point, 2 runs (12 atoms): 13 s (24 k-points) and 27 s (96 k-points) on 4 vCPUs (Intel Xeon).", "Our DFT code, r²SCAN single point with band energies (12 atoms, 24 k-points, bands at 78 k-points): 15 s on 16 vCPUs (Intel Xeon).", "Our DFT code, r²SCAN single point with band energies, 3 runs (12 atoms): from 19 s (48 k-points, bands at 4 k-points) to 24 s (24 k-points, bands at 30 k-points) on 4 vCPUs (Intel Xeon), summing to 66 s.", "Our DFT code, HSE06 single point (12 atoms, 48 k-points): 2.2 min on 32 vCPUs (Intel Xeon).", "Our DFT code, r²SCAN DFPT Γ-point phonons, permittivity and Born charges with their ground state (12 atoms, 72 k-points, 432-point k-mesh for the density and further k-points of its own for the field's response): 6.2 min on 16 vCPUs (Intel Xeon).", "Our DFT code, r²SCAN DFPT Γ-point phonons with their ground state (12 atoms, 243 k-points): 2.9 min on 16 vCPUs (Intel Xeon).", "pydefect, finite-size charge corrections, 17 runs: 2 to 5 s each on 4 vCPUs (AMD EPYC), summing to 43 s.", "Its runs, timed or not, include those on the perfect crystal, and any on an element, but not those behind its hull of competing phases."]}}